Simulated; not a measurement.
{"formula": "Pd3Sn2P", "space_group": "Cmc2_1", "property": "Bader charges", "method": {"name": "r²SCAN, with Bader's analysis of the density", "program": "our DFT code", "known_error": "In our tests on over 100 crystals, our DFT code's and VASP's mean charges of an element differed by 0.01 e in the median, and by about 0.3 e at most, in perchlorates, where our DFT code's match a calculation with all the electrons."}, "notes": ["A Bader charge is not an oxidation state: in a salt it's usually smaller, and in an alloy it also counts how the atoms share the space.", "Our own script averages the atoms' charges, and gives any maximum of the density on a bond between two like atoms of a non-metal or metalloid to those atoms.", "Electrons between the atoms, as in an electride, count as an atom's unless the density has a maximum there.", "The values leave out spin–orbit coupling."], "structure": {"cell": {"a": 11.59, "b": 6.722, "c": 5.612}, "sites": [["Pd", "4a", 0, 0.0501, 0], ["Pd", "8b", 0.1239, 0.4528, 0.0163], ["Sn", "8b", 0.1763, 0.1683, 0.7007], ["P", "4a", 0, 0.2977, 0.3107]], "relaxed_in": "r²SCAN", "starting_structure": "a calculated one from the Alexandria database"}, "values": {"mean_charges_e": {"Pd": -0.36, "Sn": 0.63, "P": -0.19}, "mean_basin_volumes_Å3": {"Pd": 17.6, "Sn": 20.3, "P": 15.8}}, "ground_state": {"method": "r²SCAN", "program": "our DFT code", "energy_above_hull_meV_per_atom": 41, "magnetic_order": "none"}, "run_times": {"this_property": ["Our DFT code, r²SCAN single point with Bader charges (12 atoms, 420 k-points): 25 s on 16 vCPUs (AMD EPYC)."]}}